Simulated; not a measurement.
{"formula": "La2Cu4ZnGa3", "space_group": "P-4m2", "property": "optical response and colour of a metal", "method": {"name": "r²SCAN", "program": "dft", "known_error": "In our tests on 21 metals, its reflectance near 633 nm missed the measured one by 4 percentage points in the median, but by 19 to 28 in copper, TiN and AuAl₂, and in an earlier test by 38 in VN."}, "notes": ["The spectrum is that of independent particles, without local fields or spin–orbit coupling. The free electrons' damping isn't calculated, but taken as 0.1 eV. The transitions between bands are smeared by 0.1 eV, and their lifetimes, which would smooth peaks and dips, are left out.", "A reflectance is a flat surface's at normal incidence, and the colour is that of its mirror reflection in daylight. They and ε are means over polarisations. The film is free-standing and has that mean ε, and the sunlight is AM1.5G. The sphere is far smaller than the wavelength, and a value for a range is a mean over photon energy.", "r²SCAN puts the filled d bands of Cu too high, so any transitions from them begin too low, in a true metal by some tenths of an eV. r²SCAN misplaces the f levels of La, so the transitions from or to them are unreliable.", "The lowest plasmon is taken as the first energy at which ε₁ rises through zero with an ε₂ under 2, or under 5 if that zero is sharp. The strongest peak of energy loss can lie far higher. Over 8 eV ε₁ often grazes zero, so the plasmon can be many eV wide, and another zero could have counted. Its energy hasn't been tested against measurement."], "values": {"unscreened_plasma_energy_of_free_electrons_eV": 4.39, "least_unscreened_plasma_energy_over_polarisations_eV": 3.77, "polarisation_of_plasmon_and_onset": "across c", "lowest_plasmon_eV": 13.05, "interband_onset_eV": null, "reflectance_percent": {"450 nm": 50, "550 nm": 53, "633 nm": 61, "650 nm": 62}, "permittivity_at_633_nm": {"ε1": -6.3, "ε2": 12}, "interband_ε2": {"0.5 eV": 93, "0.75 eV": 48, "1 eV": 32, "1.25 eV": 26, "1.5 eV": 18, "2 eV": 12, "3 eV": 8.3, "5 eV": 8.1}, "plasmonic_quality_−ε1/ε2_at_633_nm": 0.53, "colour_CIELAB": {"L*": 79, "a*": 4, "b*": 5, "C*": 6}, "sunlight_absorbed_by_an_opaque_piece_percent": 35, "daylight_through_a_10_nm_film_percent": 34, "width_of_hyperbolic_range_eV": 0.0, "absorption_of_a_small_sphere_in_water_um2_per_um3": {"400 to 700 nm": 25, "700 to 1350 nm": 5.0}, "mean_interband_ε2_from_800_to_2500_nm": 38}, "structure": {"cell": {"a": 4.315, "c": 9.817}, "sites": [["La", "2g", 0, 0.5, 0.2446], ["Cu", "1a", 0, 0, 0], ["Cu", "1b", 0.5, 0.5, 0], ["Cu", "2g", 0, 0.5, 0.6254], ["Zn", "1c", 0.5, 0.5, 0.5], ["Ga", "1d", 0, 0, 0.5], ["Ga", "2g", 0, 0.5, 0.8733]], "relaxed_in": "r²SCAN", "starting_structure": "a calculated one from the Alexandria database"}, "ground_state": {"method": "r²SCAN", "program": "dft", "energy_above_hull_meV_per_atom": 25, "magnetic_order": "none"}, "notes_on_the_results": {"notes": ["The free electrons' plasma energy is 4.39 eV (4.7 across c and 3.8 along c). The plasmon is given for light polarised across c, where the crystal conducts best. That polarisation's ε₁ first rises through zero at 3.37 eV, but with an ε₂ of 5.9 that is too damped to count as a plasmon. The lowest zero that is sharp, or has little loss, is the plasmon at 13.05 eV.", "Up to 8 eV, the mean ε₂ of the transitions between bands has a local peak of 10 at 4.3 eV. For light polarised across c, the ε₂ of the transitions between bands is already over 1 at 0.3 eV, the lowest energy that is looked at, so no onset is given. A clear window, in which it stays under 1 just above the plasmon, is looked for only where the plasmon lies under 5 eV.", "At 633 nm, by axis, ε is −4.5 + 14i across c and −10 + 7.7i along c. Depending on the polarisation, it reflects 55% across c and 71% along c, a contrast of 16 points.", "Between 0.5 and 5 eV, a small sphere of it in water absorbs with its most prominent peak at 3.23 eV, where its cross-section for each volume is 45 μm² per μm³ and ε is −1.6 + 6.1i for the polarisation that absorbs most. By 5 eV that cross-section has risen further, to 64. The sphere's plasmon needs ε₁ near −3.5 and a small ε₂.", "From 2.73 eV to 3.10 eV, ε₁ is negative for one polarisation and positive for another, and that is the widest of several such stretches. But to count as hyperbolic it has to be larger in size than ε₂ in both, and no such range is 0.05 eV wide. Within that stretch it comes nearest at 2.92 eV, where ε is −4.1 + 8.3i across c and 0.52 + 9.5i along c."]}, "run_times": {"this_property": ["r²SCAN single point with independent-particle optics (10 atoms, 294 k-points, 147-point k-mesh for the optics, 156 bands, k·p interpolation between the k-points): 2.0 min on 4 vCPUs (AMD EPYC)."]}}